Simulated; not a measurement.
{"formula": "Zr6Rh16Si7", "space_group": "Fm-3m", "property": "optical response and colour of a metal", "method": {"name": "r²SCAN", "program": "dft", "known_error": "In our tests on 21 metals, its reflectance near 633 nm missed the measured one by 4 percentage points in the median, but by 19 to 28 in copper, TiN and AuAl₂, and in an earlier test by 38 in VN."}, "notes": ["The spectrum is that of independent particles, without local fields or spin–orbit coupling. The free electrons' damping isn't calculated, but taken as 0.1 eV. The transitions between bands are smeared by 0.1 eV, and their lifetimes, which would smooth peaks and dips, are left out.", "A reflectance is a flat surface's at normal incidence, and the colour is that of its mirror reflection in daylight. They and ε are means over polarisations. The film is free-standing and has that mean ε, and the sunlight is AM1.5G. The sphere is far smaller than the wavelength, and a value for a range is a mean over photon energy. The dip is the lowest clear local minimum from 390 to 750 nm, and its place is only rough.", "The lowest plasmon is taken as the first energy at which ε₁ rises through zero with an ε₂ under 2, or under 5 if that zero is sharp. The strongest peak of energy loss can lie far higher. Over 8 eV ε₁ often grazes zero, so the plasmon can be many eV wide, and another zero could have counted. Its energy hasn't been tested against measurement."], "values": {"unscreened_plasma_energy_of_free_electrons_eV": 2.39, "lowest_plasmon_eV": 20.9, "interband_onset_eV": null, "reflectance_percent": {"450 nm": 57, "550 nm": 57, "633 nm": 57, "650 nm": 57}, "permittivity_at_633_nm": {"ε1": 1.6, "ε2": 25}, "dip_in_reflectance": {"wavelength_nm": 580, "reflectance_percent": 55}, "interband_ε2": {"0.5 eV": 100, "0.75 eV": 49, "1 eV": 49, "1.25 eV": 46, "1.5 eV": 30, "2 eV": 25, "3 eV": 17, "5 eV": 7.7}, "colour_CIELAB": {"L*": 80, "a*": -3, "b*": 0, "C*": 3}, "sunlight_absorbed_by_an_opaque_piece_percent": 39, "daylight_through_a_10_nm_film_percent": 16, "absorption_of_a_small_sphere_in_water_um2_per_um3": {"400 to 700 nm": 12, "700 to 1350 nm": 4.0}, "mean_interband_ε2_from_800_to_2500_nm": 50}, "structure": {"cell": {"a": 11.968}, "sites": [["Zr", "24e", 0.2968, 0, 0], ["Rh", "32f", 0.1179, 0.1179, 0.1179], ["Rh", "32f", 0.3376, 0.3376, 0.3376], ["Si", "4a", 0, 0, 0], ["Si", "24d", 0, 0.25, 0.25]], "relaxed_in": "r²SCAN", "starting_structure": "a guess, made by putting other elements into another crystal's structure, and relaxing or resizing it with learned potentials"}, "ground_state": {"method": "r²SCAN", "program": "dft", "energy_above_hull_meV_per_atom": 11, "magnetic_order": "none"}, "notes_on_the_results": {"notes": ["The mean ε₁ first rises through zero at 0.82 eV, but with an ε₂ of 44 that is too damped to count as a plasmon. The lowest zero that is sharp, or has little loss, is the plasmon at 20.90 eV.", "The mean ε₂ of the transitions between bands is already over 1 at 0.3 eV, the lowest energy that is looked at, so no onset is given. A clear window, in which it stays under 1 just above the plasmon, is looked for only where the plasmon lies under 5 eV.", "The absorption of a small sphere of it in water has no strong, clear peak between 0.5 and 5 eV, but rises to 68 μm² per μm³ by 5 eV. The sphere's plasmon needs ε₁ near −3.5 and a small ε₂."]}, "run_times": {"this_property": ["r²SCAN single point with independent-particle optics (29 atoms, 5×5×5 k-mesh, 427 bands, k·p interpolation between the k-points): 5.1 min on 4 vCPUs (Intel Xeon)."]}}